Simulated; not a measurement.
{"formula": "C4H14CdCl4N2", "space_group": "P2_1/c", "property": "refractive index and optical absorption", "method": {"name": "r²SCAN+rVV10 by independent particles, moved to HSE06's gap, without excitons, local fields, phonons or spin–orbit coupling", "program": "dft", "known_error": "In our tests on 54 crystals with direct gaps over 1.2 eV, it missed the refractive index measured below the gap by 3% on average, while Abbe numbers were about a quarter too high, and absorption near the edge was often only half the measured."}, "notes": ["Local fields would lower the index and the absorption most for light polarised perpendicular to its layers. In our tests on four layered semiconductors, that index less the one within the layers was 0.2 to 0.6 too high, so a large birefringence may be half the real one, and a small one many times too small or of the wrong sign.", "The onsets rest on HSE06's gap, which is too narrow in such halides, and leave out excitons, which lower a real edge and so take back part of that error. In our tests on five, that gap lay from 1.5 eV under the measured edge of absorption to 0.3 above it.", "The remaining notes are on the crystal's structure and ground state.", "The gap in r²SCAN+rVV10 is typically 20 to 30% too narrow, by our tests."], "values": {"refractive_index_at_long_wavelengths": 1.71, "electronic_permittivity": 2.93, "refractive_index_at_589_nm": 1.74, "refractive_index_at_589_nm_by_polarisation": {"at 6° from c": 1.72, "nearly perpendicular to the bc plane": 1.73, "along b": 1.75}, "birefringence_at_long_wavelengths": 0.032, "birefringence_at_589_nm": 0.033, "abbe_number": 43, "onset_of_direct_absorption_at_1_per_μm_eV": 5.35, "onset_above_band_gap_eV": 0.46, "onset_of_direct_absorption_at_10_per_μm_eV": 5.58, "direct_absorption_at_589_nm_per_μm": 0, "efficiency_of_an_ideal_solar_cell_0.5_μm_thick_by_direct_absorption_percent": 0.0}, "structure": {"cell": {"a": 9.315, "b": 7.538, "c": 7.639, "beta": 102.44}, "sites": [["N", "4e", 0.2275, 0.0337, 0.567], ["H", "4e", 0.1587, 0.4626, 0.1552], ["H", "4e", 0.1696, -0.0228, 0.4502], ["H", "4e", 0.2512, 0.165, 0.5439], ["H", "4e", 0.3197, 0.7051, 0.168], ["H", "4e", 0.4135, 0.5145, 0.2701], ["H", "4e", 0.4041, 0.6405, 0.8864], ["H", "4e", 0.4532, 0.1864, 0.4281], ["Cd", "2a", 0, 0, 0], ["C", "4e", 0.3608, 0.5746, 0.1426], ["C", "4e", 0.4637, 0.5877, 0.0149], ["Cl", "4e", 0.0361, 0.7384, 0.7678], ["Cl", "4e", 0.2735, 0.0519, 0.0604]], "relaxed_in": "r²SCAN+rVV10", "starting_structure": "a measured one from the Crystallography Open Database"}, "ground_state": {"method": "r²SCAN+rVV10", "program": "dft", "energy_above_hull_meV_per_atom": 48, "magnetic_order": "none"}, "notes_on_the_results": {"notes": ["Every transition is moved up by 0.77 eV, which makes the least direct gap 4.93 eV, as in HSE06. The band gap in HSE06 is 4.89 eV, and without phonons nothing is absorbed between the two.", "The transition across r²SCAN+rVV10's least direct gap, at Γ, is forbidden or nearly so: its Kane energy 2|p|²/m is under 0.01 eV. The first transition at that point whose mean Kane energy is 1 eV or more lies 0.60 eV higher.", "Direct absorption that is under 1 per μm, but can still matter in a thick piece, begins at the least direct gap of 4.93 eV.", "Some polarisation reaches 1 per μm at 5.31 eV, and at 5.51 eV all of them do, a spread of 0.19 eV. The first polarisation lies nearly perpendicular to the ab plane and the last along a, 87° apart.", "Up to 12 eV, the mean ε₂, smoothed, has peaks of 1.2 at 6.1 eV, 2.4 at 8.4 eV and 3.7 at 11.6 eV."]}, "run_times": {"this_property": ["HSE06 single point with band energies (50 atoms, 12 k-points, bands at 7 k-points): 37 s on 16 vCPUs (AMD EPYC).", "r²SCAN+rVV10 single point with independent-particle optics, 2 runs (50 atoms, 36 k-points): 17 s (1 k-point for the optics, 77 empty bands) and 6.3 min (125 empty bands) on 16 vCPUs (AMD EPYC).", "Together these used 1.9 vCPU-hours."]}}